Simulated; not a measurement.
{"formula": "YAl2N3", "space_group": "Cmc2_1", "property": "Seebeck coefficient against doping and temperature", "of": {"carriers": "electrons"}, "method": {"name": "Boltzmann equation at a constant relaxation time, on HSE06's bands with spin–orbit coupling, as our own script fitted them to its levels and r²SCAN's", "program": "The DFT code and BoltzTraP2 26.3.1", "known_error": "In our only tests with gaps over 1 eV in r²SCAN, on three oxides and TiCoSb, whose gaps reach 2.2 eV, it fell short of all 14 measured coefficients, typically by a third."}, "notes": ["BoltzTraP2 interpolated the bands from 153 k-points that symmetry leaves distinct, and misses further points near the edges by about 1 meV.", "Each mass is that of one parabolic band with as many electrons and the same conductivity or Seebeck coefficient.", "The values without an axis are for grains of all orientations side by side.", "While one sign of carrier conducts, the coefficient depends on how the relaxation time changes with energy, and not on its length. The second set of values has scattering in proportion to the density of states, which in doped crystals missed measurements by more, nearly always falling short, and sometimes had the wrong sign.", "The highest power factor is sought among the dopings of 10¹⁷ to 10²¹ per cm³ that give the coefficient the carriers' own sign, and leave the Fermi level within 0.5 eV of the gap.", "Doping only moves the Fermi level in the static crystal's bands, which is crude at 10²¹ per cm³. Phonon drag and polarons are left out, and whether the crystal can be so doped or so heated isn't calculated.", "The remaining notes are on the crystal's structure and ground state.", "The gap in r²SCAN is typically 20 to 30% too narrow, by our tests."], "structure": {"cell": {"a": 10.126, "b": 5.737, "c": 5.126}, "sites": [["Y", "4a", 0, 0.1934, 0], ["Al", "8b", 0.1756, 0.3348, 0.4737], ["N", "4a", 0, 0.2114, 0.5281], ["N", "8b", 0.1942, 0.3622, 0.1092]], "relaxed_in": "r²SCAN", "starting_structure": "a calculated one from the Materials Project"}, "values": {"net_doping_per_cm3": [1e+18, 1e+19, 1e+20, 1e+21], "seebeck_coefficient_microvolt_per_K": {"300 K": [-437, -244, -87, -24], "600 K": [-528, -332, -152, -48], "900 K": [-584, -387, -199, -69]}, "seebeck_coefficient_with_scattering_by_density_of_states_microvolt_per_K": {"300 K": [-386, -198, -57, -2], "600 K": [-477, -282, -108, -14], "900 K": [-528, -332, -147, -28]}, "seebeck_coefficient_by_axis_microvolt_per_K": {"a": {"300 K": [-435, -241, -83, -4], "600 K": [-521, -325, -142, -10], "900 K": [-569, -371, -181, -19]}, "b": {"300 K": [-436, -243, -87, -26], "600 K": [-528, -332, -152, -51], "900 K": [-585, -388, -200, -72]}, "c": {"300 K": [-438, -245, -88, -27], "600 K": [-530, -334, -154, -52], "900 K": [-588, -390, -203, -75]}}, "conductivity_over_relaxation_time_1e18_per_ohm_m_s": {"300 K": [0.047, 0.47, 4.6, 37], "600 K": [0.046, 0.46, 4.5, 37], "900 K": [0.044, 0.44, 4.3, 36]}, "conductivity_over_relaxation_time_by_axis_1e18_per_ohm_m_s": {"a": {"300 K": [0.022, 0.22, 2.1, 11], "600 K": [0.021, 0.21, 2.0, 10], "900 K": [0.019, 0.19, 1.8, 9.6]}, "b": {"300 K": [0.052, 0.52, 5.0, 42], "600 K": [0.05, 0.5, 4.9, 42], "900 K": [0.048, 0.48, 4.7, 41]}, "c": {"300 K": [0.068, 0.68, 6.6, 59], "600 K": [0.067, 0.66, 6.5, 58], "900 K": [0.065, 0.65, 6.4, 58]}}, "fermi_level_above_the_conduction_band_bottom_eV": {"300 K": [-0.07, 0.0, 0.11, 0.48], "600 K": [-0.19, -0.06, 0.09, 0.47], "900 K": [-0.33, -0.15, 0.06, 0.46]}, "conductivity_mass_in_electron_masses": {"300 K": [0.59, 0.6, 0.62, 0.76], "600 K": [0.61, 0.62, 0.63, 0.77], "900 K": [0.64, 0.64, 0.65, 0.78]}, "seebeck_mass_in_electron_masses": {"300 K": [0.64, 0.64, 0.66, 0.81], "600 K": [0.66, 0.66, 0.67, 0.8], "900 K": [0.67, 0.67, 0.68, 0.79]}, "highest_power_factor_over_relaxation_time_1e10_W_per_m_K2_s": {"300 K": 3.7, "600 K": 10, "900 K": 19}, "doping_at_that_power_factor_per_cm3": {"300 K": 5e+19, "600 K": 1e+20, "900 K": 3e+20}, "seebeck_coefficient_at_that_power_factor_microvolt_per_K": {"300 K": -128, "600 K": -131, "900 K": -126}, "gap_of_these_bands_eV": 3.38}, "ground_state": {"method": "r²SCAN", "program": "dft", "energy_above_hull_meV_per_atom": 99, "magnetic_order": "none"}, "notes_on_the_results": {"notes": ["The bands are r²SCAN's, corrected by a fit to HSE06's own levels at 60 k-points. Near the edges the fit misses a point that is left out of it by about 2 meV, on average.", "The bands have a gap of 3.38 eV, against a gap of 2.64 eV in r²SCAN with spin–orbit coupling.", "Within 0.3 eV of their bottom, the conduction bands have minima at Γ (one valley)."]}, "run_times": {"this_property": ["r²SCAN+SOC single point with band energies, 5 runs (12 atoms, 72 k-points): from 8 s (bands at 4 k-points) to 27 s (bands at 96 k-points) on 16 vCPUs (AMD EPYC), summing to 72 s.", "Gaussian-process model of a hybrid's correction to the bands, 3 runs: 2 to 3 s each on 4 vCPUs, summing to 7 s.", "HSE06+SOC single point with band energies, 2 runs (12 atoms, 36 k-points, light settings): 58 s (bands at 20 k-points) and 83 s (bands at 28 k-points) on 16 vCPUs (AMD EPYC).", "BoltzTraP2, band interpolation and Boltzmann transport (12 atoms, 18 bands, 153 irreducible k-points): 10 s on 4 vCPUs (AMD EPYC).", "BoltzTraP2, band interpolation and search for valleys (12 atoms, 18 bands, 153 irreducible k-points): 3 s on 4 vCPUs (AMD EPYC).", "Together these used 58 vCPU-minutes."]}}